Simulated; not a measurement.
{"step": "CH3C(O)2CHC(CH3)O* → CH3C(CH)O* + CH3C(O)O*", "face": "Pt(111)", "about": "Part of a network of reactions for the thermal atomic layer deposition of Pt on itself. The slab was cut from the crystal at rev-vdW-DF2's lattice (a = 3.954 Å), and is 6.8 Å thick, with its lowest 50% of atoms held. In rev-vdW-DF2's tests of this slab with Cl, CO and an adatom, a finer k-mesh than the energies' moved an energy of adsorption by up to 0.02 eV (1.5%), a wider cell (where the site was the same) by 0.03 eV (1.7%), and more held layers by 0.04 eV (2.7%), where the percentages are of those energies' mean size.", "method": "Plane-wave PAW DFT in our DFT code. rev-vdW-DF2 made the structures and vibrations, from starts that learned potentials proposed, and r²SCAN+rVV10, optB88-vdW and RPBE are single points on those structures. optB88-vdW is close kin to rev-vdW-DF2, so their agreement shows little, and RPBE has no dispersion, so it binds large fragments too weakly. A star marks what is adsorbed. Each fragment is alone in its cell on a clean face, where a film that grows is crowded and rough. Energies are electronic, with no zero-point energy unless they say so. The slab is Pt76, with its lowest 38 atoms held, in a cell of 1.29 nm² by 25 Å, with a dipole correction. Its k-mesh is 2×2 shifted for structures and 3×3 shifted for energies, which are extrapolated from a Gaussian smearing of 0.2 eV. Each energy had a search for lower electronic states. rev-vdW-DF2's also tested for a magnet, and the other methods have spin only where it found one. Wavenumbers are with the slab held still, so by the reduced mass the stretch of a bond to one of its atoms is too low, by up to about half where that atom is much the lighter. Reactants and products are each at their lowest found, and apart, from runs that aren't among those timed here. Atoms count as bonded within 1.22 times the sum of their covalent radii plus 0.1 Å, and hollows of different stacking aren't told apart.", "search": "The learned potential PET-MAD began 18 scans and 40 guesses with the bonds half made, and refined the lowest, which it also tried at 24 other places. Another learned potential climbed from 32 copies of the lowest tops. DFT tried 1 of the lowest paths, and a lower one may exist. Moves between sites and conformers are taken to be faster than the step. One calculator jumped between all these structures, which is the likely cause of any warning on its trajectory's energy.", "known_errors": ["Against 15 barriers of small molecules on Ru, Rh, Ir and NiAl, derived from measurements (three are those of functionals that match molecular beams, one of them RPBE), the mean absolute error was 0.41 eV (46% of the mean size) in rev-vdW-DF2, 0.50 (55%) in r²SCAN+rVV10, 0.35 (39%) in optB88-vdW and 0.16 (18%) in RPBE. On average rev-vdW-DF2 put the 7 from the gas 0.56 eV (77%) too low, the 5 splittings on the surface 0.29 eV (31%) too low and the 3 recombinations 0.28 eV (22%) too high. In rev-vdW-DF2, 29 differences between them of over 0.2 eV (0.87 on average) were 58% off, and 86% had the right sign. So rev-vdW-DF2 missed our pass mark (0.2 eV and 25%, with differences under 50% off and 85% right in sign). RPBE met it. Trends between faces are barely tested. No measured case had a halogen, a precursor or a large ligand, or was on Mo or a silicide.", "A random 162 steps were searched again on PET-MAD alone, about three times as hard and from another seed. In rev-vdW-DF2 its top was over 0.1 eV lower (about 14% of a typical barrier) in 24, and that much higher in 11. Only 10 of the lower ones were converged saddles that lead to the products, and those were at most 0.5 eV lower.", "As a test of the program alone, VASP made r²SCAN+rVV10 single points on the same structures for 1099 steps of smaller fragments without spin. Its barriers differed from our DFT code's by a mean 0.004 eV (0.6% of their mean size), and by at most 0.03."], "outcome": "The top is a saddle that was converged on DFT's forces, with a negative curvature along its mode. DFT relaxations from its two sides gave the structures before and after it. Those could stop at 0.05 eV/Å, so either may be a shelf and no true minimum.", "top_above_the_reactants_eV": {"rev-vdW-DF2": 0.14, "r²SCAN+rVV10": 0.16, "optB88-vdW": 0.12, "RPBE": 0.1, "range": "0.06 eV, 46% of their mean size (0.04 eV without RPBE)"}, "reaction_energy_eV": {"rev-vdW-DF2": -1.48, "r²SCAN+rVV10": -1.56, "optB88-vdW": -1.45, "RPBE": -1.78, "range": "0.33 eV, 21% of their mean size (0.11 eV without RPBE)", "signs": "agree"}, "rates": {"about": "By transition-state theory, at kT/h over the highest in free energy of the top and the two sides, with no tunnelling, diffusion or count of equivalent paths. Where two fragments meet, a constant is per site, and is to be multiplied by both coverages. The adsorbate's atoms vibrate harmonically on a rigid slab, with imaginary modes and those under 50 cm⁻¹ raised to that, which understates the entropy of what is loosely bound.", "°C": [200, 300, 400], "forward": {"rev-vdW-DF2_zero_point_change_to_the_top_eV": -0.04, "rev-vdW-DF2_prefactor_over_the_top_at_300_°C_per_s": "7.4e+12", "log10_rate_constant_per_s": {"rev-vdW-DF2": [11.7, 12.0, 12.1], "r²SCAN+rVV10": [11.5, 11.8, 12.0], "optB88-vdW": [11.9, 12.1, 12.2], "RPBE": [12.2, 12.3, 12.5], "range": [0.7, 0.5, 0.5], "range_without_RPBE": [0.4, 0.3, 0.2]}}, "backward": {"rev-vdW-DF2_zero_point_change_to_the_top_eV": -0.02, "rev-vdW-DF2_prefactor_over_the_top_at_300_°C_per_s": "1.4e+11", "log10_rate_constant_per_s": {"rev-vdW-DF2": [-5.8, -2.9, -0.8], "r²SCAN+rVV10": [-7.0, -3.8, -1.6], "optB88-vdW": [-5.5, -2.6, -0.5], "RPBE": [-8.6, -5.2, -2.8], "range": [3.1, 2.6, 2.3], "range_without_RPBE": [1.5, 1.2, 1.1]}}}, "in_rev-vdW-DF2": {"apart": {"CH3C(O)2CHC(CH3)O*": "O to 1 Pt (×3); C to 1 Pt", "CH3C(O)O*": "O to 1 Pt (×2)", "CH3C(CH)O*": "C to 2 Pt; O to 1 Pt"}, "along_the_path": {"before": {"eV_against_the_top_on_the_structures_mesh": -0.13, "parting_C7–C9_Å": 1.61, "bonded": "O to 1 Pt (×3); C to 1 Pt"}, "top": {"eV_against_the_top_on_the_structures_mesh": 0.0, "parting_C7–C9_Å": 1.95, "bonded": "O to 1 Pt (×3); C to 1 Pt"}, "after": {"eV_against_the_top_on_the_structures_mesh": -1.53, "parting_C7–C9_Å": 4.05, "bonded": "O to 1 Pt (×3); C to 2 Pt"}}, "at_the_top": {"bonds_to_the_slab_Å": {"O6–Pt(s)": [2.08], "C7–Pt(s)": [2.03], "O14–Pt(s)": [2.03], "O15–Pt(s)": [2.03]}, "own_bonds_Å": {"C1–C5": 1.5, "C5–O6": 1.28, "C5–C7": 1.43, "C9–C10": 1.52, "C9–O14": 1.33, "C9–O15": 1.34}, "bader_charge_e": -0.76, "bader_charges_e": {"C1": 0.02, "C5": 0.75, "O6": -1.01, "C7": -0.12, "C9": 1.25, "C10": 0.04, "O14": -0.97, "O15": -0.96}, "work_function_eV": {"clean": 5.95, "with_it": 5.08}, "d_band_centre_of_the_bonded_atoms_when_clean_eV": -2.18, "largest_move_of_a_slab_atom_Å": 0.09, "wavenumbers_cm-1": "440i 72 103 118 136 162 189 213 220 250 259 307 333 343 495 560 581 590 629 678 833 895 914 962 973 991 1008 1099 1148 1167 1269 1332 1337 1379 1414 1423 1429 1433 2942 2962 3008 3012 3036 3059 3063", "structure_Å": "C1 0.00 0.00 4.05; H2 0.68 -0.67 4.60; H3 0.52 0.96 3.92; H4 -0.91 0.18 4.63; C5 -0.29 -0.55 2.68; O6 0.70 -1.16 2.14; C7 -1.59 -0.42 2.11; H8 -2.25 0.28 2.63; C9 -2.48 -2.10 2.53; C10 -2.53 -2.19 4.05; H11 -1.52 -2.31 4.47; H12 -3.02 -1.30 4.47; H13 -3.13 -3.08 4.31; O14 -1.68 -3.05 2.03; O15 -3.71 -1.90 2.05; Pt(s) 0.84 -1.38 0.07; Pt(s) -1.75 -0.24 0.09; Pt(s) -1.41 -3.11 0.02; Pt(s) -4.02 -1.94 0.05"}}, "run_times": ["a search for a fragment's poses with the learned potential PET-MAD (91 atoms): 1,749 s on 16 vCPUs (Intel Xeon).", "a search for a step's saddles with the learned potential PET-MAD (91 atoms): 1,350 s on 16 vCPUs (AMD EPYC).", "rev-vdW-DF2 search for a saddle and its ends in our DFT code, with the learned potential PET-MAD choosing the steps (91 atoms): 739 s on 16 vCPUs (Intel Xeon).", "rev-vdW-DF2 relaxation of a slab in our DFT code (76 atoms): 85 s on 16 vCPUs (Intel Xeon).", "rev-vdW-DF2 single point on a slab in our DFT code, with a search for lower electronic states, 3 runs (76 to 91 atoms): 26 to 2,262 s each on 16 vCPUs (AMD EPYC, Intel Xeon).", "r²SCAN+rVV10 single point on a slab in our DFT code, with a search for lower electronic states, 2 runs (76 to 91 atoms): 201 to 305 s each on 16 vCPUs (AMD EPYC).", "optB88-vdW single point on a slab in our DFT code, with a search for lower electronic states, 2 runs (76 to 91 atoms): 106 to 323 s each on 16 vCPUs (AMD EPYC).", "RPBE single point on a slab in our DFT code, with a search for lower electronic states, 2 runs (76 to 91 atoms): 88 to 113 s each on 16 vCPUs (AMD EPYC, Intel Xeon).", "searches for saddles and their ends with a learned potential, and not DFT (91 atoms): 23 s on one shared H100.", "rev-vdW-DF2 force constants of an adsorbate by finite differences in our DFT code, 3 runs (91 atoms): 859 to 2,611 s each on 16 vCPUs (AMD EPYC, Intel Xeon)."]}